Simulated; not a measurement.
{"formula": "Ba2Ru7O18", "space_group": "P-1", "property": "electronic permittivity and Born charges", "method": {"name": "HSE06 perturbation theory, with the ions held, on the structure from r²SCAN, in its magnetic order", "program": "dft", "known_error": "In our tests of HSE06 on 15 magnetic insulators, beside four in which it gave no value or didn't finish, the electronic permittivity was typically 6% from the measured one, and no crystal's mean error was much over 10%, except in two compounds of Eu, whose values were 20 and 51% too high, but no tested crystal had a moment on a 4d or 5d metal."}, "notes": ["The structure's stability wasn't tested in HSE06.", "The remaining notes are on the crystal's structure and ground state.", "A non-collinear magnetic order, of which none was calculated, may be lower.", "r²SCAN can choose the wrong magnetic order, or give one to a crystal that really has none."], "caution": "Some of these results are doubtful; see the notes after them.", "structure": {"cell": {"a": 6.775, "b": 7.16, "c": 7.507, "alpha": 93.48, "beta": 94.39, "gamma": 115.28}, "sites": [["Ba", "2i", 0.3193, 0.691, 0.1255], ["Ru", "1a", 0, 0, 0], ["Ru", "2i", 0.176, 0.3841, 0.6998], ["Ru", "2i", 0.1973, 0.8772, 0.6823], ["Ru", "2i", 0.3917, 0.2775, 0.3822], ["O", "2i", 0.0849, 0.2675, 0.9146], ["O", "2i", 0.0868, 0.7688, 0.4459], ["O", "2i", 0.1, 0.1297, 0.2529], ["O", "2i", 0.0999, 0.6011, 0.7702], ["O", "2i", 0.2727, 0.9943, 0.9276], ["O", "2i", 0.2902, 0.1738, 0.612], ["O", "2i", 0.3169, 0.512, 0.4854], ["O", "2i", 0.4801, 0.5605, 0.81], ["O", "2i", 0.4927, 0.9129, 0.6673]], "relaxed_in": "r²SCAN", "starting_structure": "a calculated one from the Materials Project"}, "values": {"electronic_permittivity": null, "refractive_index": null, "principal_refractive_indices": null, "birefringence": null, "reflectance_below_the_gap": null, "electronic_polarisability_Å3_per_formula_unit": null, "electronic_permittivity_tensor": null, "born_charges_e": null}, "ground_state": {"method": "r²SCAN", "program": "dft", "energy_above_hull_meV_per_atom": 0, "magnetic_order": "antiferromagnetic"}, "notes_on_the_results": {"notes": ["The numbers that follow are only as calculated, and are too unsure to count as results. The response to a field didn't converge with the k-points of our usual mesh, and a run on a finer one gave no result.", "Electronic permittivity ε∞, with the ions held: principal values of 8.83, 9.35 and 10.93, with a mean of 9.70. Well below the gap and above the vibrations, the mean gives a refractive index of 3.115, and the birefringence is 0.335.", "Born charges in e, as means over directions, with their range over an element's sites: Ba +3.08, Ru +4.73 to +6.59, O −3.32 to −2.08.", "Where the gap without exact exchange is narrow or closed, as it is here, HSE06's electronic permittivity can be far off.", "The remaining notes are on the crystal's structure and ground state.", "Against the structure on which the magnetic orders were first compared, the lowest one's relaxation shifts atoms by up to 0.07 Å.", "Without a U, the gap in r²SCAN of a compound with moments on an open d shell can be several times too narrow.", "The ground state leaves out spin–orbit coupling, which is strong on Ru, and can change or remove the moments, and with them the order and any gap."]}, "run_times": {"this_property": ["HSE06 single point (54 atoms, 12 k-points, spin-polarised): 70 min on 16 vCPUs (AMD EPYC).", "HSE06 DFPT permittivity and Born charges with their ground state (54 atoms, 12 k-points, spin-polarised): 3.1 h on 32 vCPUs (AMD EPYC).", "PBEsol+U single point, 3 runs (54 atoms, spin-polarised): from 22 s (18 k-points) to 2.3 min (72 k-points) on 16 vCPUs, summing to 3.5 min.", "PBEsol+U search for the lowest filling of the orbitals (54 atoms, 6 k-points, spin-polarised, light settings): 3.1 min on 4 vCPUs (AMD EPYC).", "PBEsol+U single point with band energies, 2 runs (54 atoms, 72 k-points, spin-polarised): 5.3 min (bands at 54 k-points) and 7.1 min (bands at 155 k-points) on 16 vCPUs (AMD EPYC).", "HSE06 DFPT permittivity and Born charges with their ground state, unfinished (54 atoms, 60 k-points, spin-polarised): 20 h on 32 vCPUs (AMD EPYC).", "Together these used 762 vCPU-hours."]}}